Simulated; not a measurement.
{"formula": "Si3N4", "space_group": "P31c", "property": "point defect", "of": {"defect": "interstitial P"}, "method": {"name": "r²SCAN supercell at one k-point, searched from several starting structures in PBEsol, corrected for its size, and set against HSE06's band edges, with the energies of the states that are stable or nearly so from a larger supercell of 168 atoms", "program": "VASP 6.6.1, with our DFT code for the band edges and the permittivity, and pydefect 0.10.1 for the correction", "known_error": "This sort of defect wasn't checked systematically, but donors' levels deeper than 0.1 eV were 0.4 eV from measured ones on average, and anion vacancies' 0.6 eV; formation energies were 0.5 eV off for Schottky and Frenkel pairs, nearly all in halides, and a like calculation of neutral oxygen vacancies was 0.8 eV off; those tests had no larger supercell."}, "notes": ["Charges from +3 to −3 were calculated, in a supercell of 84 atoms whose images lie 9.6 Å apart. There, at one mean-value k-point, away from Γ, VASP relaxed 42 defect structures with PBEsol, and then, with r²SCAN, the best at each charge that the defect held. A relaxation stops, often at its first step in the second functional, once it is predicted to gain under 4 meV more in the first or 8 meV in the second, and that gain is counted. One that runs out of steps may have up to 50 meV left. The size correction (after Kumagai and Oba) uses a static permittivity of 7.6 to 7.8 by axis.", "The remaining notes are on the crystal's structure and ground state.", "The gap in r²SCAN is typically 20 to 30% too narrow, by our tests."], "caution": "Some of these results are doubtful; see the notes after them.", "structure": {"cell": {"a": 7.752, "c": 5.62}, "sites": [["Si", "6c", 0.082, 0.5125, 0], ["Si", "6c", 0.0863, 0.8329, 0.2921], ["N", "2a", 0, 0, 0.2927], ["N", "2b", "1/3", "2/3", 0.9444], ["N", "6c", 0.0034, 0.6852, 0.0386], ["N", "6c", 0.0455, 0.3902, 0.2727]], "relaxed_in": "r²SCAN", "starting_structure": "a calculated one from the Materials Project"}, "values": {"host_band_gap_eV": 6.13, "stable_charges": [3, 2, 1, 0, -1, -3], "further_charges_may_be_stable": true, "transition_levels": [{"charges": "+3/+2", "above_valence_band_eV": 0.66, "below_conduction_band_eV": 5.48}, {"charges": "+2/+1", "above_valence_band_eV": 1.98, "below_conduction_band_eV": 4.16}, {"charges": "+1/0", "above_valence_band_eV": 2.53, "below_conduction_band_eV": 3.61}, {"charges": "0/-1", "above_valence_band_eV": 3.51, "below_conduction_band_eV": 2.63}, {"charges": "-1/-3", "above_valence_band_eV": 4.92, "below_conduction_band_eV": 1.21}], "formation_energy_with_fermi_level_at_valence_band_top_eV": {"+3": 0.19, "+2": 0.85, "+1": 2.83, "0": 5.36, "-1": 8.86, "-2": 13.79, "-3": 18.71}, "formation_energy_with_fermi_level_in_mid_gap_eV": 5.36, "growth_for_these_energies": {"favours_the_defect": "most", "chemical_potentials_from_elements_at_0_K_eV": {"P": 0.0}, "in_equilibrium_with": ["elemental P"]}, "unpaired_electrons": {"+3": 0, "+2": 1, "+1": 0, "0": 1, "-1": 0, "-3": 0}, "capture_of_a_carrier": {"charge_before": -1, "captures": "hole", "zero_phonon_line_eV": 3.51, "relaxation_energy_eV": 1.15, "mean_phonon_energy_meV": 64, "huang_rhys_factor": 18.0, "classical_barrier_to_nonradiative_capture_eV": 1.2, "emission_peak_if_radiative_eV": 2.35, "emission_width_at_300_K_eV": 0.7}}, "ground_state": {"method": "r²SCAN", "program": "our DFT code", "energy_above_hull_meV_per_atom": 0, "magnetic_order": "none"}, "notes_on_the_results": {"notes": ["Aligned by the mean electrostatic potential, HSE06's valence-band top lies 0.70 eV below r²SCAN's, and its conduction-band bottom 0.10 eV above r²SCAN's, whose gap is 5.33 eV with the supercell's settings. Unless it is said below, a deep level stays put while those edges move, so its depth changes by that edge's shift.", "With r²SCAN, VASP also relaxed the states that are stable or nearly so in a larger supercell, of 168 atoms whose images lie 13.4 Å apart, and corrected them likewise. That changed their energies by +0.05 eV at +3, +0.01 eV at +2, −0.02 eV at +1, +0.01 eV at 0, +0.08 eV at −1, +0.08 eV at −2 and +0.09 eV at −3. The results include those changes, while the structures, the relaxation that follows a capture and any other state's energy are the first cell's. Counting from the valence-band top, the first cell alone gave (+3/+2) at 0.69 eV; (+2/+1) at 2.01 eV; (+1/0) at 2.50 eV; (0/−1) at 3.44 eV; (−1/−3) at 4.92 eV.", "The level (−1/−3) takes more than one electron at once, but there the charge −2 lies 0.00 eV higher, so near that a negative U isn't shown.", "At a charge of −3, it has 3 Si at 2.16 to 2.42 Å and 2 N at 2.63 Å, and one N atom has moved 0.7 Å away from it. At a charge of −1, it has 1 N at 1.90 Å. At a charge of 0, with one unpaired electron and 66% of the atoms' spin on one P, it has 1 N at 1.86 Å. At a charge of +1, it has 2 N at 1.86 to 2.07 Å. At a charge of +2, with one unpaired electron and 63% of the atoms' spin on one P, it has 2 N at 1.81 to 2.02 Å.", "At a charge of −1 the defect can capture a hole from the valence-band top, which frees 3.51 eV. The atoms then move, by 2.5 amu^½ Å in mass-weighted distance, and give 1.15 eV to phonons, so the emission peaks at 2.35 eV. Of that relaxation, 0.23 eV is the correction for the cell's size, mostly for the ions' polarisation beyond it. The motion and its forces are only those within the cell. By the forces that set off that motion, the phonons' mean energy is 64 meV, and so the Huang–Rhys factor is 18. That makes the band 0.64 eV wide at half its height in the cold, and 0.70 eV at 300 K. The two states' parabolas cross 1.2 eV up, which is the classical barrier to capture without light. Any error in HSE06's gap passes into these energies. Stiff modes rule the phonons' mean energy, so the Huang–Rhys factor is a lower bound. The hole is taken from its band's edge, though by this method it first traps itself in this crystal, by perhaps 0.29 eV, which would lower the zero-phonon line by as much. In our tests in GaN, this method's emission peaks were 0.15 to 0.9 eV too low.", "The search stops at a charge of +3, though the defect has more electrons to lose. So a level may be missing, and the formation energy too high where the Fermi level is low.", "The size correction reaches 2.9 eV in the first supercell, so the energy at a charge of +3 is less sure. The level (+3/+2) lies inside r²SCAN's own valence band, and would leave the gap if it moved with that edge to HSE06's. Its structure at a charge of +3 isn't described here, and may differ by bonds that are broken or made. Each charge's spin was chosen at a k-point that splits degenerate levels, and in PBEsol unless another came close there, so a higher one may be the true one. Only its likeliest places were calculated, so a lower one may have been missed. Only the nearest neighbours are listed, so longer bonds may be left out. HSE06 often makes so wide a gap too narrow, by a few tenths of an eV or, in the widest, by over 2 eV, so levels may lie further from one edge or both than is given, and one just inside the true gap may be missed. The edges' error also passes into the formation energies of charged states, and of those with a shallow or localised carrier.", "Another form of this crystal is 3 meV per atom lower, so this one may be unstable to a distortion that this supercell can't hold.", "The functionals r²SCAN, HSE06 and DD-RSH-CAM agree that this defect can turn positive (a donor level) or negative (an acceptor level), and that it is stable at a charge of +3, +2, +1, 0, −1 and −3. A level counts here however deep it is, and needn't dope the crystal. Further charges may be stable in each. Of the levels that can be compared, (+3/+2) differs most: r²SCAN, HSE06 and DD-RSH-CAM put it 11%, 12% and 20% of the way up their gaps, and differ by 9% of the gap. These results aren't independent: each hybrid starts from r²SCAN's structures and spins and tries no other charge, and r²SCAN takes HSE06's band edges.", "Across a series of dopants between the atoms in this crystal, r²SCAN, HSE06 and DD-RSH-CAM agree on the trend of the levels that all three give as values. Among 6 dopants, 23 pairs of those levels have the same charges and lie at least 5% of the gap apart in some functional, and all three put 23 of these pairs in the same order. That leaves out any level that one of them doesn't settle, on which they may agree less. On whether a dopant can turn positive, negative, both or neither anywhere in the gap, they agree for 6 of the 6 whose stable charges all three give."]}, "run_times": {"this_property": ["Our DFT code, r²SCAN single point (28 atoms, 36 k-points): 8 s on 4 vCPUs (AMD EPYC).", "Our DFT code, HSE06 single point with band energies (28 atoms, 24 k-points, bands at 1 k-point): 51 s on 16 vCPUs (AMD EPYC).", "Our DFT code, r²SCAN single point with band energies (28 atoms, 80 k-points, bands at 4 k-points): 10 s on 4 vCPUs (AMD EPYC).", "Our DFT code, r²SCAN DFPT Γ-point phonons, permittivity and Born charges with their ground state (28 atoms, 36 k-points, further k-points of its own for the field's response): 52 s on 16 vCPUs (AMD EPYC).", "pydefect, finite-size charge corrections, 53 runs: 2 to 4 s each on 4 vCPUs, summing to 2.0 min.", "Its runs, timed or not, include those on the perfect crystal, and any on an element, but not those behind its hull of competing phases."]}}